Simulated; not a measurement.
{"formula": "Ba2SrOsO6", "space_group": "I4/m", "property": "a calculation that gave no result", "of": {"calculation": "magnetocrystalline anisotropy", "settings": {"functional": "r2SCAN", "self-consistent": false}}, "method": {"name": "magnetocrystalline anisotropy, for the crystal as relaxed in r²SCAN", "program": "dft"}, "notes": ["The remaining notes are on the crystal's structure and ground state.", "Without a U, r²SCAN can turn an insulating oxide or halide with moments into a metal.", "The magnetic orders were compared without spin–orbit coupling, which is strong on Os, and can change which is lowest.", "r²SCAN can give a metal moments that are too large, or that the real one lacks, and can choose the wrong order."], "caution": "The crystal's structure or ground state is in some doubt; see the notes after the results.", "structure": {"cell": {"a": 5.983, "c": 8.736}, "sites": [["Ba", "4d", 0, 0.5, 0.25], ["Sr", "2a", 0, 0, 0], ["Os", "2b", 0, 0, 0.5], ["O", "4e", 0, 0, 0.2752], ["O", "8h", 0.231, 0.3297, 0]], "relaxed_in": "r²SCAN", "starting_structure": "a calculated one from the Open Quantum Materials Database"}, "ground_state": {"method": "r²SCAN", "program": "dft", "energy_above_hull_meV_per_atom": 0, "magnetic_order": "antiferromagnetic"}, "notes_on_the_results": {"notes": ["The anisotropy is not settled, since the spins' response to spin–orbit coupling could not be solved.", "The remaining notes are on the crystal's structure and ground state.", "The Os ions lie on a symmetry axis and, by a rough count from the net moment, may have their d level partly filled. Uniform strains that split it led to no clearly lower state, but no run started from a Jahn–Teller distortion that alternates from ion to ion. So r²SCAN could have missed a gap that needs such a distortion, or an order of the orbitals or charges.", "Spin–orbit coupling takes the ground state's density of states at the Fermi level from 0.38 to 0.30 per eV per atom."]}, "run_times": {"this_calculation": ["r²SCAN single point with force-theorem magnetic anisotropy, stopped by an error (20 atoms, 245 k-points, spin-polarised): 37 s on 16 vCPUs (AMD EPYC)."]}}